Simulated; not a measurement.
{"reaction": "Nb(iPr)F4 → NbF4 + iPr", "what": "Loss of iPr from tetrafluoro(isopropyl)niobium as a radical, in the gas", "ligands": {"iPr": "isopropyl"}, "about": "Each species is calculated as one uncharged molecule in vacuum, in its lowest form found, whatever its form in a real solid, liquid or vapour. Molecules are chosen to fill series, and some have never been made.", "series": ["Loss of X from NbF4X as a radical, in the gas"], "method": {"program": "The DFT code, in Gaussian basis sets, with all electrons and scalar relativity (X2C).", "structures": "Shapes, conformers and spins were searched with the learned potential OrbMol-v2. The lowest few of each spin were then relaxed in PBE0-D3(BJ), which also gave the harmonic vibrations. That used x2c-TZVPPall on C and H, and the energies' basis on other atoms.", "energies": "Single points on those structures, each with a search for lower electronic states, in x2c-TZVPPall (quadruple zeta from K on) with added diffuse functions, and with no counterpoise correction. Open shells are unrestricted, and so is a singlet where that lowers it. Each species has the spin that is lowest in ωB97M-V, which is the main method. ωB97M(2) is a double hybrid. Its second-order term can fail badly for a partly filled d shell, above all in the first row.", "CCSD(T)": "On restricted Hartree–Fock orbitals, in x2c-TZVPPall, plus MP2's change on going to x2c-QZVPPall with added diffuse functions. Hf to Hg instead have cc-pwCVTZ-PP and cc-pwCVQZ-PP, with core potentials. The valence is correlated, with any shells just under it, and the rest is frozen. It isn't extrapolated to a complete basis.", "thermal_terms": "An ideal gas at 1 bar, of rigid rotors with PBE0-D3(BJ)'s unscaled harmonic vibrations. The entropy of modes under about 100 cm⁻¹ is damped by Grimme's formula. Only one conformer counts, so entropies and free energies of floppy molecules are rough. All the methods share these terms, and the spin–orbit shift.", "charges_and_bond_orders": "Intrinsic charges and spin populations come from the DFT code's own form of intrinsic atomic orbitals, and bond orders are Wiberg–Mayer indices in similar orbitals.", "spin_orbit_coupling": "Its shift is that of self-consistent two-component PBE0, in a triple-zeta basis with spin–orbit core potentials on heavy atoms. A light degenerate radical has its first-order lowering instead, and a free F, Cl or Br atom has its hydride's shift plus that lowering (an atom's from the DFT code's built-in PBE atom)."}, "check_against_measurements": "This reaction counts as unchecked, as the check had too few cases like it. On 30 measured transition metals' bond enthalpies (nearly all to F, Cl or methyl, and none of them to Zr or Hf), ωB97M-V is off by a mean of 18 kJ/mol (4.8%), and passes the marks that were set beforehand.", "check_of_the_search": "Of 139 random reactions that were searched again, with 2.5 times the effort and other random starts, 0 of 263 species and 2 of 32 saddles came out over 4 kJ/mol lower. The largest fall in a barrier was 41 kJ/mol (13%). The reaction enthalpies moved by a mean of 0.1 kJ/mol (0.04%). That leaves out 1 whose repeat hadn't ended.", "products_less_reactants": {"enthalpy_at_298_K_kJ_per_mol": {"ωB97M-V": 202.6, "PBE0-D3(BJ)": 198.3, "r²SCAN-D4": 204.0, "ωB97M(2)": 214.1, "CCSD(T)": 217.7}, "agreement": "The 5 values agree on its sign. They span 19 kJ/mol, or 10% of ωB97M-V's.", "its_parts_kJ_per_mol": {"ωB97M-V electronic energy": 214.3, "spin–orbit shift": -0.1, "PBE0-D3(BJ) zero-point energy": -14.6, "heating to 298 K": 3.1}, "PBE0-D3(BJ)_entropy_at_298_K_J_per_mol_K": 185, "ωB97M-V_Gibbs_energy_at_1_bar_kJ_per_mol": {"298 K": 147, "500 K": 109, "700 K": 72}, "D3(BJ)_dispersion's_part_of_PBE0's_value_kJ_per_mol": 14.6}, "the_broken_bond_in_PBE0-D3(BJ)": {"ligand": "iPr", "distances_Å": {"Nb–C": 2.139}, "bond_order": 0.88, "relaxed_force_constant_N_per_m": 196, "ligand's_intrinsic_charge_e": -0.15, "ligand's_Bader_charge_e": -0.23, "electronic_energy_to_part_the_unrelaxed_fragments_kJ_per_mol": 285, "their_relaxation_afterwards_kJ_per_mol": {"the rest": -49, "the ligand": -26}}, "ceilings_on_the_rate": {"method": "A rough ceiling, as no path was searched: the equilibrium constant, times the rate at which the two products would rejoin if every collision of hard spheres 5 Å across did so, and at most kT/h. A barrier to rejoining, a change of spin or the need to line up makes the real rate lower, perhaps by powers of ten. It's the forward rate alone, in the high-pressure limit, so a small molecule at a reactor's pressure can be far slower, and a surface far faster. The rates aren't checked against measurements, and an error of 10 kJ/mol changes one 8-fold at 300 °C. The methods share their entropies, whose error can be tenfold too, and isn't in the spread.", "200 °C": {"log10_of_the_rate_per_s": {"ωB97M-V": -2.8, "PBE0-D3(BJ)": -2.3, "r²SCAN-D4": -3.0, "ωB97M(2)": -4.1, "CCSD(T)": -4.5}, "spread_across_methods_in_powers_of_ten": 2.1, "in_ωB97M-V": {"set_by": "the products' parting", "ΔH_kJ_per_mol": 201, "log10_of_the_prefactor_of_exp(−ΔH/RT)_per_s": 19.4}}, "300 °C": {"log10_of_the_rate_per_s": {"ωB97M-V": 1.1, "PBE0-D3(BJ)": 1.5, "r²SCAN-D4": 0.9, "ωB97M(2)": 0.0, "CCSD(T)": -0.3}, "spread_across_methods_in_powers_of_ten": 1.8, "in_ωB97M-V": {"set_by": "the products' parting", "ΔH_kJ_per_mol": 200, "log10_of_the_prefactor_of_exp(−ΔH/RT)_per_s": 19.3}}, "400 °C": {"log10_of_the_rate_per_s": {"ωB97M-V": 3.8, "PBE0-D3(BJ)": 4.1, "r²SCAN-D4": 3.7, "ωB97M(2)": 2.9, "CCSD(T)": 2.6}, "spread_across_methods_in_powers_of_ten": 1.5, "in_ωB97M-V": {"set_by": "the products' parting", "ΔH_kJ_per_mol": 199, "log10_of_the_prefactor_of_exp(−ΔH/RT)_per_s": 19.2}}}, "species": [{"species": "Nb(iPr)F4", "name": "tetrafluoro(isopropyl)niobium", "formula": "C3H7F4Nb", "spin": "singlet", "starts_relaxed": {"by the learned potential": 24, "by DFT, until clearly higher": 1}, "in_PBE0-D3(BJ)": {"bonds_to_the_centre": [{"ligand": "iPr", "count": 1, "distances_Å": {"Nb–C": 2.139}, "bond_order": 0.88, "relaxed_force_constant_N_per_m": 196, "ligand's_intrinsic_charge_e": -0.15}, {"ligand": "F", "count": 2, "distances_Å": {"Nb–F": 1.872}, "bond_order": 0.79, "relaxed_force_constant_N_per_m": 404, "ligand's_intrinsic_charge_e": -0.48}, {"ligand": "F", "count": 2, "distances_Å": {"Nb–F": 1.844}, "bond_order": 0.86, "relaxed_force_constant_N_per_m": 454, "ligand's_intrinsic_charge_e": -0.44}], "angles_degrees": {"C–Nb–F": [85, 86, 117], "F–Nb–F": [91, 93, 126, 170]}, "centre's_charge_e": {"intrinsic": 2.0, "Bader": 2.83}, "dipole_moment_D": 2.42, "highest_filled_level_eV": -8.11, "orbital_gap_eV": 5.4, "zero_point_energy_kJ_per_mol": 267.3, "entropy_at_298_K_J_per_mol_K": 438, "strongest_harmonic_infrared_bands_[cm⁻¹,km/mol]": [[634, 32], [678, 295], [696, 113], [721, 208], [3031, 40]], "atoms_Å": "Nb 0.000 0.000 0.000; C -2.683 0.006 -1.590; C -1.305 -0.623 -1.577; C -0.477 -0.300 -2.818; H -3.271 -0.407 -2.417; H -2.628 1.086 -1.722; H -3.237 -0.192 -0.670; H -1.376 -1.707 -1.452; H -0.333 0.777 -2.936; H -0.997 -0.654 -3.714; H 0.503 -0.783 -2.810; F -0.786 1.686 -0.211; F -0.622 -0.193 1.725; F 0.672 -1.748 -0.075; F 1.647 0.684 -0.491"}}, {"species": "NbF4", "name": "niobium tetrafluoride", "formula": "F4Nb", "spin": "doublet", "⟨S²⟩_in_ωB97M-V": 0.751, "starts_relaxed": {"by the learned potential": 16, "by DFT, until clearly higher": 6}, "in_PBE0-D3(BJ)": {"bonds_to_the_centre": [{"ligand": "F", "count": 4, "distances_Å": {"Nb–F": 1.856}, "bond_order": 0.85, "relaxed_force_constant_N_per_m": 442, "ligand's_intrinsic_charge_e": -0.47}], "angles_degrees": {"F–Nb–F": [100, 130]}, "centre's_charge_e": {"intrinsic": 1.89, "Bader": 2.62}, "centre's_intrinsic_spin_population": 0.93, "dipole_moment_D": 0.0, "highest_filled_level_eV": -6.53, "orbital_gap_eV": 3.97, "zero_point_energy_kJ_per_mol": 21.6, "entropy_at_298_K_J_per_mol_K": 336, "strongest_harmonic_infrared_bands_[cm⁻¹,km/mol]": [[164, 59], [657, 118], [711, 485]], "atoms_Å": "Nb 0.000 0.000 0.000; F 0.040 1.350 -1.274; F -0.853 -0.076 1.647; F 1.773 0.017 0.551; F -0.960 -1.292 -0.924"}}, {"species": "iPr", "name": "isopropyl radical", "formula": "C3H7", "smiles": "C[CH]C", "spin": "doublet", "⟨S²⟩_in_ωB97M-V": 0.754}], "run_times": ["search over shapes, conformers and spins, with the learned potential OrbMol-v2, 3 runs (5 to 15 atoms): 12 to 56 s each on 4 vCPUs (AMD EPYC, Intel Xeon).", "PBE0-D3(BJ) relaxations and vibrations, in the DFT code (15 atoms): 167 s on 8 vCPUs (AMD EPYC).", "single points in four functionals, with PBE0's charges and bond orders, in the DFT code (15 atoms): 129 s on 8 vCPUs (AMD EPYC).", "PBE0-D3(BJ) relaxations and vibrations, in the DFT code, 2 runs (5 to 10 atoms): 15 to 573 s each on 4 vCPUs (AMD EPYC).", "single points in four functionals, with PBE0's charges and bond orders, in the DFT code, 2 runs (5 to 10 atoms): 28 to 49 s each on 4 vCPUs (AMD EPYC).", "PBE0 single points without and with spin–orbit coupling, in the DFT code, 3 runs (5 to 15 atoms): 13 to 21 s each on 4 vCPUs (AMD EPYC).", "CCSD(T) in a triple-zeta basis, and MP2 in a quadruple-zeta one, in the DFT code (15 atoms): 432 s on 16 vCPUs (AMD EPYC).", "CCSD(T) in a triple-zeta basis, and MP2 in a quadruple-zeta one, in the DFT code, 2 runs (5 to 10 atoms): 24 to 115 s each on 8 vCPUs (AMD EPYC).", "PBE0-D3(BJ) single points of the two unrelaxed fragments, in the DFT code (5 atoms): 10 s on 4 vCPUs (AMD EPYC)."]}